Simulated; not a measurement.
{"formula": "TaNbVMo", "space_group": "F-43m", "property": "magnetic ground state among collinear orders", "method": {"name": "r²SCAN", "program": "dft", "known_error": "On metals of V to Ni other than oxides and halides in our tests, it told rightly whether a magnet has a net moment or is an antiferromagnet in 82 of 96, made strong magnets' net moments 14% too large on average, and gave moments to 13 of 22 that have no magnetic order. Its competing phases and elements may have used any of our builds. Put on one zero, their energies agreed within 0.13 meV per atom in nine of ten, but about one magnetic run in fifty ended in another state."}, "notes": ["The moments are spins alone, and a site's is that within a sphere whose radius is about 0.4 of its atom's shortest bond.", "The values with spin–orbit coupling rest on a further run, with no atom moved and the spins started along c. All the others leave it out.", "Plain r²SCAN's moments in the antiferromagnetic metals that we tested were about right where the measured ones are large, but 1 to 2 μB too high where those are about 2 μB or less. Plain r²SCAN also gives moments, small or large, to many metals that have no magnetic order."], "caution": "Some of these results are doubtful; see the notes after them.", "values": {"magnetic_order": "antiferromagnetic", "kind_of_order_is_decided_in_this_method": true, "net_moment_μB_per_formula_unit": 0.0, "site_moments_μB": {"Ta": [0.06, -0.06], "Nb": [0.08, -0.08], "V": [1.47, -1.47]}, "with_spin_orbit": {"sizes_of_spin_moments_μB": {"V": 1.46}}, "without_it_on_the_same_k_points": {"sizes_of_spin_moments_μB": {"V": 1.45}}, "list_of_orders": [{"order": "the ground state's order (spins opposed in half of the V–V pairs at 4.53 Å and all at 6.40 Å)", "energy_meV_per_magnetic_atom": -47}, {"order": "spins opposed in 2/3 of the V–V pairs at 4.53 Å and 1/3 at 6.40 Å", "energy_meV_per_magnetic_atom": -2.3}, {"order": "parallel spins (1.2 μB on V)", "energy_meV_per_magnetic_atom": 0}, {"order": "spins opposed in 2/3 of the V–V pairs at 4.53 Å and none at 6.40 Å (1.1 μB on V)", "energy_meV_per_magnetic_atom": 29}]}, "structure": {"cell": {"a": 6.413}, "sites": [["Ta", "4a", 0, 0, 0], ["Nb", "4b", 0.5, 0.5, 0.5], ["V", "4c", 0.25, 0.25, 0.25], ["Mo", "4d", 0.75, 0.75, 0.75]], "relaxed_in": "r²SCAN", "starting_structure": "a calculated one from the Open Quantum Materials Database"}, "ground_state": {"method": "r²SCAN", "program": "dft", "energy_above_hull_meV_per_atom": 69}, "notes_on_the_results": {"notes": ["By their coarse meshes of k-points, the list's energies can be several meV off.", "Spins are opposed in half of the V–V pairs at 4.53 Å and in all at 6.41 Å. The spins form alternating (111) layers, 3.7 Å apart.", "This is the lowest state found from five collinear starts. The list's distances and energies, per V, are from rougher runs with fewer k-points, on the structure relaxed from parallel spins. With the two compared states relaxed and with the full k-points, this state lies 47 meV per V below parallel spins. The list leaves out the state without moments, which lies at +46.", "In its magnetic order, a distortion strains the crystal by up to 0.3%, which is averaged out in the structure that is given."]}}